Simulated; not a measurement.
{"material": "amorphous Al₀.₉Sr₀.₁O₁.₄₅ on 4H-SiC", "family": "amorphous insulators on GaN and silicon carbide", "design": {"channel": "4H-SiC", "host": "Al", "guest": "Sr", "share": 0.1, "nitrogen": 0}, "what": "one periodic stack of amorphous Al₀.₉Sr₀.₁O₁.₄₅ and 4H-SiC(0001), with two interfaces", "formula": "Al42Sr5C120H24O80Si120", "method": "Quenched from the melt with the learned potential PET-MAD, and partly relaxed in r²SCAN with the channel's inner planes held. The barriers use this stack's line-up, HSE06 edges for the channel, and dielectric-dependent PBE0 edges for the vibrating glass. The channel is two mirrored halves, whose backs are capped with hydrogen and face each other across a gap.", "check_against_measurements": {"summary": "Barriers for holes were compared with 18 photoemission values from three groups, mostly of simple oxides on GaN. A change of insulator within one group's values was 0.63 eV off, against 1.03 eV for predicting no change, but among the metal oxides alone it was hardly better than predicting no change. Barriers for electrons failed the same check (1.6 eV off, no better than no change), and oxynitrides, the interface's own dipole and the other properties are unchecked.", "properties": {"barrier for holes": {"bar": "missed, with an error in a change of 0.63 eV, where 0.5 was allowed and predicting no change gives 1.03", "least_change_taken_as_resolved": "0.65 eV"}}, "failed": {"barrier for electrons": "an error in a change of 1.63 eV, against a bar of 0.50 and 1.60 for predicting no change"}}, "known_limit": "Against 12 measured cases on GaN and SiC, ten of this method's conduction edges were within about 0.8 eV, as often high as low. MgO's was about 3 eV too low, and that of an oxide of Al and Ti 1.5 eV too high. So a change in the barrier for electrons between insulators was no better than predicting none.", "caveats": ["By our own rule, a cell is partly crystallised if its cations' strongest Bragg peak is over half a perfect crystal's. Glassy ones have 0.15 to 0.4 of it, and some lie between.", "The hybrid's gaps of these glasses can miss those of real films by about 2 eV either way. Silica's is 9.9 eV against a measured 8.9 (Afanas'ev and Stesmans, 2000), and MgO's barriers on GaN are 2.3 eV for holes and 0.1 for electrons, against a measured 1.2 and 2.8 (Supardan and colleagues, 2019)."], "against_photoemission": "This very pair wasn't compared. In the check's Al₂O₃ on 4H-SiC, the insulator's conduction edge over the channel's valence edge is 0.82 eV below one group's measured value, and the barrier for holes is 0.71 eV above one group's measured value. This design may miss by another amount.", "quench_ps": 13.8, "partly_crystallised": false, "strongest_bragg_peak_of_the_cations": 0.17, "barriers_ev": {"electrons": -0.016, "holes": 4.037}, "r2scan_gap_at_one_k_point_ev": 2.175, "largest_force_left_ev_angstrom": 0.365, "structure_from_learned_potential": {"lattice_angstrom": [[9.228, 5.328, 0.0], [-9.228, 5.328, 0.0], [0.0, 0.0, 45.54]], "sites_fractional": [["Si", 0.0003, 0.5072, 0.6035], ["Si", 0.1686, 0.8336, 0.6045], ["Si", 0.0013, 0.0037, 0.6018], ["Si", 0.1712, 0.3387, 0.5997], ["Si", 0.3343, 0.6666, 0.6013], ["Si", 0.3328, 0.1723, 0.6023], ["Si", 0.5029, 0.5019, 0.6019], ["Si", 0.6667, 0.8355, 0.6027], ["Si", 0.5039, 0.0017, 0.6023], ["Si", 0.6669, 0.3341, 0.6015], ["Si", 0.836, 0.6733, 0.6045], ["Si", 0.8385, 0.1719, 0.5997], ["C", 0.1676, 0.6694, 0.5884], ["C", 0.3345, 0.0027, 0.5903], ["C", 0.1668, 0.1691, 0.587], ["C", 0.3373, 0.5022, 0.5871], ["C", 0.5009, 0.8348, 0.5881], ["C", 0.5016, 0.3347, 0.5879], ["C", 0.6693, 0.6699, 0.5891], ["C", 0.8342, 0.0021, 0.5879], ["C", 0.6699, 0.1693, 0.5876], ["C", 0.8328, 0.5042, 0.5892], ["C", 0.0032, 0.8366, 0.5895], ["C", 0.0036, 0.3404, 0.5882], ["Si", 0.1665, 0.6674, 0.547], ["Si", 0.333, 1.0, 0.5475], ["Si", 0.1667, 0.1667, 0.5461], ["Si", 0.3342, 0.5004, 0.5461], ["Si", 0.5002, 0.8335, 0.5467], ["Si", 0.5003, 0.3335, 0.5465], ["Si", 0.6674, 0.6671, 0.5472], ["Si", 0.8332, 0.9999, 0.5465], ["Si", 0.667, 0.1669, 0.5462], ["Si", 0.8332, 0.5012, 0.5472], ["Si", 0.0006, 0.8336, 0.5474], ["Si", 0.0007, 0.3351, 0.5464], ["C", 0.1667, 0.5, 0.5328], ["C", 0.3333, 0.8333, 0.5328], ["C", 0.1667, 1.0, 0.5328], ["C", 0.3333, 0.3333, 0.5328], ["C", 0.5, 0.6667, 0.5328], ["C", 0.5, 0.1667, 0.5328], ["C", 0.6667, 0.5, 0.5328], ["C", 0.8333, 0.8333, 0.5328], ["C", 0.6667, 1.0, 0.5328], ["C", 0.8333, 0.3333, 0.5328], ["C", 0.0, 0.6667, 0.5328], ["C", 0.0, 0.1667, 0.5328], ["Si", 0.1667, 0.5, 0.4912], ["Si", 0.3333, 0.8333, 0.4912], ["Si", 0.1667, 1.0, 0.4912], ["Si", 0.3333, 0.3333, 0.4912], ["Si", 0.5, 0.6667, 0.4912], ["Si", 0.5, 0.1667, 0.4912], ["Si", 0.6667, 0.5, 0.4912], ["Si", 0.8333, 0.8333, 0.4912], ["Si", 0.6667, 1.0, 0.4912], ["Si", 0.8333, 0.3333, 0.4912], ["Si", 0.0, 0.6667, 0.4912], ["Si", 0.0, 0.1667, 0.4912], ["C", 0.1667, 0.6667, 0.4773], ["C", 0.3333, 0.0, 0.4773], ["C", 0.1667, 0.1667, 0.4773], ["C", 0.3333, 0.5, 0.4773], ["C", 0.5, 0.8333, 0.4773], ["C", 0.5, 0.3333, 0.4773], ["C", 0.6667, 0.6667, 0.4773], ["C", 0.8333, 0.0, 0.4773], ["C", 0.6667, 0.1667, 0.4773], ["C", 0.8333, 0.5, 0.4773], ["C", 0.0, 0.8333, 0.4773], ["C", 0.0, 0.3333, 0.4773], ["Si", 0.1667, 0.6667, 0.4359], ["Si", 0.3333, 0.0, 0.4359], ["Si", 0.1667, 0.1667, 0.4359], ["Si", 0.3333, 0.5, 0.4359], ["Si", 0.5, 0.8333, 0.4359], ["Si", 0.5, 0.3333, 0.4359], ["Si", 0.6667, 0.6667, 0.4359], ["Si", 0.8333, 0.0, 0.4359], ["Si", 0.6667, 0.1667, 0.4359], ["Si", 0.8333, 0.5, 0.4359], ["Si", 0.0, 0.8333, 0.4359], ["Si", 0.0, 0.3333, 0.4359], ["C", 1.0, 0.5, 0.4222], ["C", 0.1667, 0.8333, 0.4222], ["C", 0.0, 0.0, 0.4222], ["C", 0.1667, 0.3333, 0.4222], ["C", 0.3333, 0.6667, 0.4222], ["C", 0.3333, 0.1667, 0.4222], ["C", 0.5, 0.5, 0.4222], ["C", 0.6667, 0.8333, 0.4222], ["C", 0.5, 1.0, 0.4222], ["C", 0.6667, 0.3333, 0.4222], ["C", 0.8333, 0.6667, 0.4222], ["C", 0.8333, 0.1667, 0.4222], ["Si", 1.0, 0.5, 0.3806], ["Si", 0.1667, 0.8333, 0.3806], ["Si", 0.0, 0.0, 0.3806], ["Si", 0.1667, 0.3333, 0.3806], ["Si", 0.3333, 0.6667, 0.3806], ["Si", 0.3333, 0.1667, 0.3806], ["Si", 0.5, 0.5, 0.3806], ["Si", 0.6667, 0.8333, 0.3806], ["Si", 0.5, 1.0, 0.3806], ["Si", 0.6667, 0.3333, 0.3806], ["Si", 0.8333, 0.6667, 0.3806], ["Si", 0.8333, 0.1667, 0.3806], ["C", 0.1667, 0.6667, 0.3668], ["C", 0.3333, 0.0, 0.3668], ["C", 0.1667, 0.1667, 0.3668], ["C", 0.3333, 0.5, 0.3668], ["C", 0.5, 0.8333, 0.3668], ["C", 0.5, 0.3333, 0.3668], ["C", 0.6667, 0.6667, 0.3668], ["C", 0.8333, 0.0, 0.3668], ["C", 0.6667, 0.1667, 0.3668], ["C", 0.8333, 0.5, 0.3668], ["C", 0.0, 0.8333, 0.3668], ["C", 0.0, 0.3333, 0.3668], ["H", 0.1667, 0.6667, 0.3433], ["H", 0.3333, 0.0, 0.3433], ["H", 0.1667, 0.1667, 0.3433], ["H", 0.3333, 0.5, 0.3433], ["H", 0.5, 0.8333, 0.3433], ["H", 0.5, 0.3333, 0.3433], ["H", 0.6667, 0.6667, 0.3433], ["H", 0.8333, 0.0, 0.3433], ["H", 0.6667, 0.1667, 0.3433], ["H", 0.8333, 0.5, 0.3433], ["H", 0.0, 0.8333, 0.3433], ["H", 0.0, 0.3333, 0.3433], ["Si", 0.0011, 0.5057, 0.0001], ["Si", 0.1646, 0.8343, 0.002], ["Si", 0.9999, 0.0014, 0.999], ["Si", 0.1642, 0.3348, 0.9961], ["Si", 0.3339, 0.6675, 0.9985], ["Si", 0.3284, 0.164, 0.9992], ["Si", 0.5026, 0.507, 0.9983], ["Si", 0.6633, 0.8378, 0.9994], ["Si", 0.4963, 0.0034, 0.0021], ["Si", 0.6674, 0.3397, 0.0011], ["Si", 0.831, 0.6699, 0.0018], ["Si", 0.8254, 0.1634, 0.9975], ["C", 0.1687, 0.6685, 0.0139], ["C", 0.3304, 0.0019, 0.0148], ["C", 0.1659, 0.169, 0.0126], ["C", 0.3331, 0.5004, 0.0123], ["C", 0.4981, 0.8363, 0.014], ["C", 0.4966, 0.3352, 0.0124], ["C", 0.665, 0.6715, 0.0138], ["C", 0.8321, 0.0017, 0.0124], ["C", 0.6656, 0.1706, 0.014], ["C", 0.8331, 0.5032, 0.0146], ["C", 0.9979, 0.8351, 0.0149], ["C", 0.9952, 0.3329, 0.0116], ["Si", 0.1674, 0.6666, 0.0553], ["Si", 0.3327, 0.0005, 0.0558], ["Si", 0.1669, 0.1676, 0.0545], ["Si", 0.3332, 0.4996, 0.0542], ["Si", 0.4995, 0.8333, 0.0552], ["Si", 0.4985, 0.3337, 0.0548], ["Si", 0.666, 0.6678, 0.0553], ["Si", 0.8333, 0.0005, 0.0546], ["Si", 0.6674, 0.1677, 0.0553], ["Si", 0.8335, 0.5002, 0.0557], ["Si", 0.9995, 0.8339, 0.0557], ["Si", 0.999, 0.3328, 0.0541], ["C", 0.1667, 0.5, 0.069], ["C", 0.3333, 0.8333, 0.069], ["C", 0.1667, 1.0, 0.069], ["C", 0.3333, 0.3333, 0.069], ["C", 0.5, 0.6667, 0.069], ["C", 0.5, 0.1667, 0.069], ["C", 0.6667, 0.5, 0.069], ["C", 0.8333, 0.8333, 0.069], ["C", 0.6667, 1.0, 0.069], ["C", 0.8333, 0.3333, 0.069], ["C", 0.0, 0.6667, 0.069], ["C", 0.0, 0.1667, 0.069], ["Si", 0.1667, 0.5, 0.1106], ["Si", 0.3333, 0.8333, 0.1106], ["Si", 0.1667, 1.0, 0.1106], ["Si", 0.3333, 0.3333, 0.1106], ["Si", 0.5, 0.6667, 0.1106], ["Si", 0.5, 0.1667, 0.1106], ["Si", 0.6667, 0.5, 0.1106], ["Si", 0.8333, 0.8333, 0.1106], ["Si", 0.6667, 1.0, 0.1106], ["Si", 0.8333, 0.3333, 0.1106], ["Si", 0.0, 0.6667, 0.1106], ["Si", 0.0, 0.1667, 0.1106], ["C", 0.1667, 0.6667, 0.1244], ["C", 0.3333, 0.0, 0.1244], ["C", 0.1667, 0.1667, 0.1244], ["C", 0.3333, 0.5, 0.1244], ["C", 0.5, 0.8333, 0.1244], ["C", 0.5, 0.3333, 0.1244], ["C", 0.6667, 0.6667, 0.1244], ["C", 0.8333, 0.0, 0.1244], ["C", 0.6667, 0.1667, 0.1244], ["C", 0.8333, 0.5, 0.1244], ["C", 0.0, 0.8333, 0.1244], ["C", 0.0, 0.3333, 0.1244], ["Si", 0.1667, 0.6667, 0.1659], ["Si", 0.3333, 0.0, 0.1659], ["Si", 0.1667, 0.1667, 0.1659], ["Si", 0.3333, 0.5, 0.1659], ["Si", 0.5, 0.8333, 0.1659], ["Si", 0.5, 0.3333, 0.1659], ["Si", 0.6667, 0.6667, 0.1659], ["Si", 0.8333, 0.0, 0.1659], ["Si", 0.6667, 0.1667, 0.1659], ["Si", 0.8333, 0.5, 0.1659], ["Si", 0.0, 0.8333, 0.1659], ["Si", 0.0, 0.3333, 0.1659], ["C", 1.0, 0.5, 0.1796], ["C", 0.1667, 0.8333, 0.1796], ["C", 0.0, 0.0, 0.1796], ["C", 0.1667, 0.3333, 0.1796], ["C", 0.3333, 0.6667, 0.1796], ["C", 0.3333, 0.1667, 0.1796], ["C", 0.5, 0.5, 0.1796], ["C", 0.6667, 0.8333, 0.1796], ["C", 0.5, 1.0, 0.1796], ["C", 0.6667, 0.3333, 0.1796], ["C", 0.8333, 0.6667, 0.1796], ["C", 0.8333, 0.1667, 0.1796], ["Si", 1.0, 0.5, 0.2212], ["Si", 0.1667, 0.8333, 0.2212], ["Si", 0.0, 0.0, 0.2212], ["Si", 0.1667, 0.3333, 0.2212], ["Si", 0.3333, 0.6667, 0.2212], ["Si", 0.3333, 0.1667, 0.2212], ["Si", 0.5, 0.5, 0.2212], ["Si", 0.6667, 0.8333, 0.2212], ["Si", 0.5, 1.0, 0.2212], ["Si", 0.6667, 0.3333, 0.2212], ["Si", 0.8333, 0.6667, 0.2212], ["Si", 0.8333, 0.1667, 0.2212], ["C", 0.1667, 0.6667, 0.235], ["C", 0.3333, 0.0, 0.235], ["C", 0.1667, 0.1667, 0.235], ["C", 0.3333, 0.5, 0.235], ["C", 0.5, 0.8333, 0.235], ["C", 0.5, 0.3333, 0.235], ["C", 0.6667, 0.6667, 0.235], ["C", 0.8333, 0.0, 0.235], ["C", 0.6667, 0.1667, 0.235], ["C", 0.8333, 0.5, 0.235], ["C", 0.0, 0.8333, 0.235], ["C", 0.0, 0.3333, 0.235], ["H", 0.1667, 0.6667, 0.2585], ["H", 0.3333, 0.0, 0.2585], ["H", 0.1667, 0.1667, 0.2585], ["H", 0.3333, 0.5, 0.2585], ["H", 0.5, 0.8333, 0.2585], ["H", 0.5, 0.3333, 0.2585], ["H", 0.6667, 0.6667, 0.2585], ["H", 0.8333, 0.0, 0.2585], ["H", 0.6667, 0.1667, 0.2585], ["H", 0.8333, 0.5, 0.2585], ["H", 0.0, 0.8333, 0.2585], ["H", 0.0, 0.3333, 0.2585], ["Al", 0.8199, 0.6889, 0.6781], ["O", 0.7321, 0.514, 0.6889], ["Al", 0.297, 0.5127, 0.8861], ["O", 0.1597, 0.5998, 0.6874], ["Al", 0.5129, 0.7597, 0.7771], ["O", 0.0641, 0.7364, 0.7725], ["O", 0.0602, 0.0861, 0.8432], ["O", 0.7091, 0.6725, 0.9101], ["O", 0.1032, 0.6132, 0.8251], ["O", 0.2736, 0.3407, 0.877], ["O", 0.9172, 0.1573, 0.8895], ["O", 0.0021, 0.0228, 0.6377], ["Al", 0.7115, 0.6235, 0.8247], ["O", 0.6301, 0.5041, 0.8604], ["O", 0.577, 0.9353, 0.7897], ["Al", 0.7761, 0.1365, 0.8667], ["Al", 0.8707, 0.8737, 0.7789], ["Al", 0.9497, 0.5805, 0.7951], ["O", 0.1711, 0.3329, 0.6366], ["Al", 0.1422, 0.9837, 0.9431], ["O", 0.5495, 0.0273, 0.7359], ["O", 0.727, 0.0449, 0.6846], ["O", 0.5803, 0.0214, 0.8679], ["O", 0.8435, 0.5455, 0.9198], ["O", 0.5792, 0.5259, 0.7371], ["Al", 0.9873, 0.671, 0.9473], ["O", 0.9957, 0.5202, 0.6389], ["Al", 0.4954, 0.6818, 0.942], ["O", 0.2816, 0.8168, 0.8695], ["O", 0.6567, 0.3483, 0.9645], ["O", 0.5747, 0.5082, 0.7994], ["O", 0.3191, 0.6665, 0.7858], ["Al", 0.8944, 0.732, 0.8988], ["Al", 0.6801, 0.15, 0.6548], ["O", 0.151, 0.834, 0.9662], ["O", 0.216, 0.1401, 0.7938], ["Al", 0.3233, 0.6309, 0.6731], ["O", 0.4654, 0.8013, 0.686], ["O", 0.7924, 0.1387, 0.9615], ["O", 0.267, 0.7932, 0.7348], ["Al", 0.6058, 0.4331, 0.7675], ["O", 0.2931, 0.3122, 0.7406], ["O", 0.8031, 0.0516, 0.8357], ["O", 0.4929, 0.4869, 0.6376], ["Al", 0.082, 0.171, 0.8082], ["O", 0.7902, 0.477, 0.7672], ["O", 0.007, 0.7571, 0.694], ["Al", 0.7539, 0.06, 0.7995], ["O", 0.0883, 0.1973, 0.6863], ["O", 0.744, 0.2953, 0.868], ["O", 0.5277, 0.0128, 0.6377], ["Al", 0.1226, 0.6475, 0.8651], ["O", 0.1544, 0.3336, 0.9613], ["Al", 0.287, 0.159, 0.7576], ["O", 0.6424, 0.8423, 0.9629], ["O", 0.137, 0.5179, 0.8862], ["Al", 0.3385, 0.3554, 0.6568], ["O", 0.3319, 0.6535, 0.6362], ["Al", 0.0088, 0.1782, 0.653], ["Al", 0.4524, 0.8378, 0.8799], ["Al", 0.7894, 0.4805, 0.8615], ["O", 0.006, 0.5311, 0.9645], ["O", 0.4329, 0.6681, 0.8649], ["O", 0.7213, 0.7696, 0.6955], ["O", 0.0464, 0.8185, 0.9211], ["Al", 0.1642, 0.5141, 0.8034], ["Sr", 0.9812, 0.3447, 0.9306], ["Al", 0.6978, 0.1412, 0.7128], ["O", 0.5283, 0.8454, 0.9159], ["O", 0.4092, 0.1734, 0.8691], ["O", 0.6617, 0.3107, 0.6377], ["O", 0.3233, 0.192, 0.6377], ["Al", 0.0571, 0.8159, 0.7342], ["O", 0.6373, 0.2178, 0.6872], ["Al", 0.3501, 0.2552, 0.8981], ["Sr", 0.1878, 0.0273, 0.6775], ["Al", 0.2522, 0.7909, 0.7728], ["O", 0.3289, 0.1368, 0.9618], ["O", 0.1855, 0.0034, 0.7355], ["O", 0.6914, 0.7518, 0.8477], ["Al", 0.6475, 0.861, 0.6743], ["O", 0.9166, 0.062, 0.7856], ["O", 0.8509, 0.1835, 0.6372], ["Al", 0.6805, 0.7215, 0.7346], ["O", 0.6711, 0.8387, 0.6382], ["Al", 0.5876, 0.6403, 0.8806], ["O", 0.596, 0.1311, 0.9193], ["O", 0.4891, 0.234, 0.7653], ["Al", 0.678, 0.5184, 0.9391], ["O", 0.536, 0.5382, 0.962], ["O", 0.3502, 0.9615, 0.7889], ["O", 0.9283, 0.8997, 0.8796], ["Al", 0.4384, 0.8448, 0.7217], ["O", 0.1644, 0.8237, 0.641], ["O", 0.3476, 0.4884, 0.688], ["Al", 0.5138, 0.1926, 0.9464], ["O", 0.818, 0.5327, 0.823], ["O", 0.9543, 0.6464, 0.8705], ["Al", 0.6234, 0.9945, 0.943], ["Al", 0.0423, 0.0941, 0.8843], ["O", 0.5117, 0.3224, 0.9188], ["O", 0.7188, 0.1977, 0.7872], ["Al", 0.4238, 0.4181, 0.7146], ["Al", 0.0723, 0.6648, 0.6643], ["O", 0.4346, 0.3101, 0.6861], ["Sr", 0.3909, 0.3419, 0.8308], ["O", 0.0126, 0.9989, 0.9636], ["O", 0.4384, 0.5593, 0.9111], ["O", 0.4997, 0.0222, 0.9659], ["Al", 0.5616, 0.1705, 0.8836], ["O", 0.8488, 0.2652, 0.7321], ["O", 0.0105, 0.4545, 0.7796], ["O", 0.8289, 0.659, 0.9657], ["O", 0.8854, 0.8084, 0.7443], ["O", 0.5145, 0.7471, 0.7384], ["Al", 0.8377, 0.3421, 0.7642], ["Al", 0.6123, 0.3573, 0.6727], ["Sr", 0.1083, 0.3773, 0.7186], ["O", 0.3497, 0.6682, 0.9631], ["O", 0.6819, 0.7666, 0.776], ["O", 0.847, 0.69, 0.6402], ["O", 0.1787, 0.1085, 0.9101], ["Al", 0.5257, 0.0777, 0.7736], ["Al", 0.8649, 0.913, 0.8442], ["O", 0.1661, 0.3593, 0.813], ["Sr", 0.2176, 0.9578, 0.8352], ["O", 0.8975, 0.8182, 0.8135]]}, "structure_after_r2scan": {"lattice_angstrom": [[9.228, 5.328, 0.0], [-9.228, 5.328, 0.0], [0.0, 0.0, 45.54]], "sites_fractional": [["Si", 0.9991, 0.503, 0.603], ["Si", 0.1672, 0.8302, 0.6042], ["Si", 0.0001, 0.0001, 0.6013], ["Si", 0.1698, 0.335, 0.5997], ["Si", 0.3339, 0.6641, 0.6017], ["Si", 0.331, 0.1677, 0.6018], ["Si", 0.5014, 0.4987, 0.6018], ["Si", 0.6661, 0.8321, 0.6019], ["Si", 0.5023, 0.9978, 0.6023], ["Si", 0.6656, 0.3303, 0.6015], ["Si", 0.8343, 0.6686, 0.6033], ["Si", 0.8372, 0.1686, 0.5995], ["C", 0.1672, 0.6665, 0.5886], ["C", 0.3335, 0.9993, 0.5902], ["C", 0.1657, 0.1662, 0.5869], ["C", 0.3357, 0.4997, 0.5874], ["C", 0.4997, 0.8318, 0.588], ["C", 0.5005, 0.3317, 0.588], ["C", 0.6677, 0.6662, 0.5887], ["C", 0.8332, 0.9995, 0.5877], ["C", 0.6686, 0.1661, 0.5877], ["C", 0.8316, 0.4999, 0.5889], ["C", 0.0022, 0.8335, 0.5892], ["C", 0.0025, 0.337, 0.5882], ["Si", 0.1666, 0.6669, 0.547], ["Si", 0.3328, 0.9993, 0.5474], ["Si", 0.1665, 0.1663, 0.546], ["Si", 0.3339, 0.5, 0.5462], ["Si", 0.4997, 0.8329, 0.5467], ["Si", 0.5002, 0.3331, 0.5466], ["Si", 0.6668, 0.6662, 0.5469], ["Si", 0.8331, 0.9996, 0.5463], ["Si", 0.6668, 0.1664, 0.5463], ["Si", 0.8328, 0.5002, 0.547], ["Si", 0.0006, 0.8333, 0.5471], ["Si", 0.0007, 0.3346, 0.5463], ["C", 0.1667, 0.5, 0.5328], ["C", 0.3333, 0.8333, 0.5328], ["C", 0.1667, 1.0, 0.5328], ["C", 0.3333, 0.3333, 0.5328], ["C", 0.5, 0.6667, 0.5328], ["C", 0.5, 0.1667, 0.5328], ["C", 0.6667, 0.5, 0.5328], ["C", 0.8333, 0.8333, 0.5328], ["C", 0.6667, 1.0, 0.5328], ["C", 0.8333, 0.3333, 0.5328], ["C", 0.0, 0.6667, 0.5328], ["C", 0.0, 0.1667, 0.5328], ["Si", 0.1667, 0.5, 0.4912], ["Si", 0.3333, 0.8333, 0.4912], ["Si", 0.1667, 1.0, 0.4912], ["Si", 0.3333, 0.3333, 0.4912], ["Si", 0.5, 0.6667, 0.4912], ["Si", 0.5, 0.1667, 0.4912], ["Si", 0.6667, 0.5, 0.4912], ["Si", 0.8333, 0.8333, 0.4912], ["Si", 0.6667, 1.0, 0.4912], ["Si", 0.8333, 0.3333, 0.4912], ["Si", 0.0, 0.6667, 0.4912], ["Si", 0.0, 0.1667, 0.4912], ["C", 0.1667, 0.6667, 0.4773], ["C", 0.3333, 0.0, 0.4773], ["C", 0.1667, 0.1667, 0.4773], ["C", 0.3333, 0.5, 0.4773], ["C", 0.5, 0.8333, 0.4773], ["C", 0.5, 0.3333, 0.4773], ["C", 0.6667, 0.6667, 0.4773], ["C", 0.8333, 0.0, 0.4773], ["C", 0.6667, 0.1667, 0.4773], ["C", 0.8333, 0.5, 0.4773], ["C", 0.0, 0.8333, 0.4773], ["C", 0.0, 0.3333, 0.4773], ["Si", 0.1667, 0.6667, 0.4359], ["Si", 0.3333, 0.0, 0.4359], ["Si", 0.1667, 0.1667, 0.4359], ["Si", 0.3333, 0.5, 0.4359], ["Si", 0.5, 0.8333, 0.4359], ["Si", 0.5, 0.3333, 0.4359], ["Si", 0.6667, 0.6667, 0.4359], ["Si", 0.8333, 0.0, 0.4359], ["Si", 0.6667, 0.1667, 0.4359], ["Si", 0.8333, 0.5, 0.4359], ["Si", 0.0, 0.8333, 0.4359], ["Si", 0.0, 0.3333, 0.4359], ["C", 1.0, 0.5, 0.4222], ["C", 0.1667, 0.8333, 0.4222], ["C", 0.0, 0.0, 0.4222], ["C", 0.1667, 0.3333, 0.4222], ["C", 0.3333, 0.6667, 0.4222], ["C", 0.3333, 0.1667, 0.4222], ["C", 0.5, 0.5, 0.4222], ["C", 0.6667, 0.8333, 0.4222], ["C", 0.5, 1.0, 0.4222], ["C", 0.6667, 0.3333, 0.4222], ["C", 0.8333, 0.6667, 0.4222], ["C", 0.8333, 0.1667, 0.4222], ["Si", 1.0, 0.5, 0.3806], ["Si", 0.1667, 0.8333, 0.3806], ["Si", 0.0, 0.0, 0.3806], ["Si", 0.1667, 0.3333, 0.3806], ["Si", 0.3333, 0.6667, 0.3806], ["Si", 0.3333, 0.1667, 0.3806], ["Si", 0.5, 0.5, 0.3806], ["Si", 0.6667, 0.8333, 0.3806], ["Si", 0.5, 1.0, 0.3806], ["Si", 0.6667, 0.3333, 0.3806], ["Si", 0.8333, 0.6667, 0.3806], ["Si", 0.8333, 0.1667, 0.3806], ["C", 0.1667, 0.6667, 0.3668], ["C", 0.3333, 0.0, 0.3668], ["C", 0.1667, 0.1667, 0.3668], ["C", 0.3333, 0.5, 0.3668], ["C", 0.5, 0.8333, 0.3668], ["C", 0.5, 0.3333, 0.3668], ["C", 0.6667, 0.6667, 0.3668], ["C", 0.8333, 0.0, 0.3668], ["C", 0.6667, 0.1667, 0.3668], ["C", 0.8333, 0.5, 0.3668], ["C", 0.0, 0.8333, 0.3668], ["C", 0.0, 0.3333, 0.3668], ["H", 0.1667, 0.6667, 0.3433], ["H", 0.3333, 0.0, 0.3433], ["H", 0.1667, 0.1667, 0.3433], ["H", 0.3333, 0.5, 0.3433], ["H", 0.5, 0.8333, 0.3433], ["H", 0.5, 0.3333, 0.3433], ["H", 0.6667, 0.6667, 0.3433], ["H", 0.8333, 0.0, 0.3433], ["H", 0.6667, 0.1667, 0.3433], ["H", 0.8333, 0.5, 0.3433], ["H", 0.0, 0.8333, 0.3433], ["H", 0.0, 0.3333, 0.3433], ["Si", 0.0019, 0.5029, 0.0007], ["Si", 0.1657, 0.8325, 0.0025], ["Si", 0.0006, 0.9993, 0.9992], ["Si", 0.1642, 0.3325, 0.9963], ["Si", 0.3341, 0.6653, 0.9988], ["Si", 0.3294, 0.1618, 0.9989], ["Si", 0.5035, 0.5046, 0.9986], ["Si", 0.6642, 0.8352, 0.9996], ["Si", 0.4967, 0.0004, 0.002], ["Si", 0.6666, 0.3373, 0.0007], ["Si", 0.8336, 0.6695, 0.0027], ["Si", 0.8261, 0.1608, 0.9981], ["C", 0.1693, 0.6669, 0.0142], ["C", 0.3316, 0.0001, 0.0147], ["C", 0.1667, 0.1673, 0.0124], ["C", 0.3335, 0.4983, 0.0123], ["C", 0.4987, 0.8344, 0.014], ["C", 0.4969, 0.3333, 0.0123], ["C", 0.6661, 0.6697, 0.0139], ["C", 0.8329, 0.9994, 0.0126], ["C", 0.6654, 0.1689, 0.0137], ["C", 0.8329, 0.5007, 0.0145], ["C", 0.9996, 0.8342, 0.0152], ["C", 0.9957, 0.3307, 0.0119], ["Si", 0.1677, 0.6665, 0.0554], ["Si", 0.3328, 0.0001, 0.0558], ["Si", 0.1671, 0.1672, 0.0544], ["Si", 0.3333, 0.4991, 0.0542], ["Si", 0.4996, 0.8331, 0.0553], ["Si", 0.4983, 0.3331, 0.0548], ["Si", 0.6661, 0.6676, 0.0554], ["Si", 0.8334, 0.9999, 0.0547], ["Si", 0.6672, 0.1676, 0.0552], ["Si", 0.8332, 0.4994, 0.0557], ["Si", 0.9997, 0.8337, 0.0559], ["Si", 0.9989, 0.3322, 0.0542], ["C", 0.1667, 0.5, 0.069], ["C", 0.3333, 0.8333, 0.069], ["C", 0.1667, 1.0, 0.069], ["C", 0.3333, 0.3333, 0.069], ["C", 0.5, 0.6667, 0.069], ["C", 0.5, 0.1667, 0.069], ["C", 0.6667, 0.5, 0.069], ["C", 0.8333, 0.8333, 0.069], ["C", 0.6667, 1.0, 0.069], ["C", 0.8333, 0.3333, 0.069], ["C", 0.0, 0.6667, 0.069], ["C", 0.0, 0.1667, 0.069], ["Si", 0.1667, 0.5, 0.1106], ["Si", 0.3333, 0.8333, 0.1106], ["Si", 0.1667, 1.0, 0.1106], ["Si", 0.3333, 0.3333, 0.1106], ["Si", 0.5, 0.6667, 0.1106], ["Si", 0.5, 0.1667, 0.1106], ["Si", 0.6667, 0.5, 0.1106], ["Si", 0.8333, 0.8333, 0.1106], ["Si", 0.6667, 1.0, 0.1106], ["Si", 0.8333, 0.3333, 0.1106], ["Si", 0.0, 0.6667, 0.1106], ["Si", 0.0, 0.1667, 0.1106], ["C", 0.1667, 0.6667, 0.1244], ["C", 0.3333, 0.0, 0.1244], ["C", 0.1667, 0.1667, 0.1244], ["C", 0.3333, 0.5, 0.1244], ["C", 0.5, 0.8333, 0.1244], ["C", 0.5, 0.3333, 0.1244], ["C", 0.6667, 0.6667, 0.1244], ["C", 0.8333, 0.0, 0.1244], ["C", 0.6667, 0.1667, 0.1244], ["C", 0.8333, 0.5, 0.1244], ["C", 0.0, 0.8333, 0.1244], ["C", 0.0, 0.3333, 0.1244], ["Si", 0.1667, 0.6667, 0.1659], ["Si", 0.3333, 0.0, 0.1659], ["Si", 0.1667, 0.1667, 0.1659], ["Si", 0.3333, 0.5, 0.1659], ["Si", 0.5, 0.8333, 0.1659], ["Si", 0.5, 0.3333, 0.1659], ["Si", 0.6667, 0.6667, 0.1659], ["Si", 0.8333, 0.0, 0.1659], ["Si", 0.6667, 0.1667, 0.1659], ["Si", 0.8333, 0.5, 0.1659], ["Si", 0.0, 0.8333, 0.1659], ["Si", 0.0, 0.3333, 0.1659], ["C", 1.0, 0.5, 0.1796], ["C", 0.1667, 0.8333, 0.1796], ["C", 0.0, 0.0, 0.1796], ["C", 0.1667, 0.3333, 0.1796], ["C", 0.3333, 0.6667, 0.1796], ["C", 0.3333, 0.1667, 0.1796], ["C", 0.5, 0.5, 0.1796], ["C", 0.6667, 0.8333, 0.1796], ["C", 0.5, 1.0, 0.1796], ["C", 0.6667, 0.3333, 0.1796], ["C", 0.8333, 0.6667, 0.1796], ["C", 0.8333, 0.1667, 0.1796], ["Si", 1.0, 0.5, 0.2212], ["Si", 0.1667, 0.8333, 0.2212], ["Si", 0.0, 0.0, 0.2212], ["Si", 0.1667, 0.3333, 0.2212], ["Si", 0.3333, 0.6667, 0.2212], ["Si", 0.3333, 0.1667, 0.2212], ["Si", 0.5, 0.5, 0.2212], ["Si", 0.6667, 0.8333, 0.2212], ["Si", 0.5, 1.0, 0.2212], ["Si", 0.6667, 0.3333, 0.2212], ["Si", 0.8333, 0.6667, 0.2212], ["Si", 0.8333, 0.1667, 0.2212], ["C", 0.1667, 0.6667, 0.235], ["C", 0.3333, 0.0, 0.235], ["C", 0.1667, 0.1667, 0.235], ["C", 0.3333, 0.5, 0.235], ["C", 0.5, 0.8333, 0.235], ["C", 0.5, 0.3333, 0.235], ["C", 0.6667, 0.6667, 0.235], ["C", 0.8333, 0.0, 0.235], ["C", 0.6667, 0.1667, 0.235], ["C", 0.8333, 0.5, 0.235], ["C", 0.0, 0.8333, 0.235], ["C", 0.0, 0.3333, 0.235], ["H", 0.1667, 0.6667, 0.2585], ["H", 0.3333, 0.0, 0.2585], ["H", 0.1667, 0.1667, 0.2585], ["H", 0.3333, 0.5, 0.2585], ["H", 0.5, 0.8333, 0.2585], ["H", 0.5, 0.3333, 0.2585], ["H", 0.6667, 0.6667, 0.2585], ["H", 0.8333, 0.0, 0.2585], ["H", 0.6667, 0.1667, 0.2585], ["H", 0.8333, 0.5, 0.2585], ["H", 0.0, 0.8333, 0.2585], ["H", 0.0, 0.3333, 0.2585], ["Al", 0.82, 0.6726, 0.6761], ["O", 0.7247, 0.5026, 0.6895], ["Al", 0.2971, 0.5012, 0.8865], ["O", 0.1625, 0.5911, 0.6868], ["Al", 0.5096, 0.7272, 0.7819], ["O", 0.0546, 0.7064, 0.7689], ["O", 0.0559, 0.0795, 0.8454], ["O", 0.7089, 0.6537, 0.91], ["O", 0.0865, 0.5898, 0.8248], ["O", 0.2745, 0.3314, 0.8774], ["O", 0.9014, 0.1383, 0.8908], ["O", 0.0003, 0.0169, 0.6373], ["Al", 0.6704, 0.5957, 0.8221], ["O", 0.6065, 0.4778, 0.8588], ["O", 0.5642, 0.9074, 0.7898], ["Al", 0.7604, 0.1186, 0.8678], ["Al", 0.8536, 0.8494, 0.7824], ["Al", 0.9352, 0.56, 0.7938], ["O", 0.1698, 0.326, 0.6369], ["Al", 0.1406, 0.9768, 0.9434], ["O", 0.5533, 0.0069, 0.7357], ["O", 0.7255, 0.0316, 0.684], ["O", 0.5663, 0.0086, 0.8684], ["O", 0.8529, 0.5427, 0.9222], ["O", 0.5658, 0.4958, 0.7365], ["Al", 0.996, 0.6692, 0.9482], ["O", 0.994, 0.5128, 0.6386], ["Al", 0.4931, 0.6767, 0.9423], ["O", 0.2701, 0.7918, 0.8694], ["O", 0.653, 0.3459, 0.9637], ["O", 0.5397, 0.4574, 0.7983], ["O", 0.3121, 0.6354, 0.7881], ["Al", 0.8959, 0.7156, 0.8991], ["Al", 0.6787, 0.1403, 0.6546], ["O", 0.1533, 0.8316, 0.9666], ["O", 0.1982, 0.114, 0.7932], ["Al", 0.3256, 0.6175, 0.6733], ["O", 0.4768, 0.7748, 0.6885], ["O", 0.7937, 0.1339, 0.9622], ["O", 0.2899, 0.7515, 0.7368], ["Al", 0.5852, 0.3957, 0.767], ["O", 0.2798, 0.28, 0.7396], ["O", 0.7907, 0.0298, 0.8372], ["O", 0.4902, 0.4824, 0.6376], ["Al", 0.062, 0.1408, 0.8084], ["O", 0.772, 0.4463, 0.7669], ["O", 0.9992, 0.739, 0.6944], ["Al", 0.7371, 0.0349, 0.8013], ["O", 0.0766, 0.1829, 0.6869], ["O", 0.7314, 0.2831, 0.8663], ["O", 0.525, 0.0056, 0.6378], ["Al", 0.1103, 0.6238, 0.8651], ["O", 0.1528, 0.33, 0.9615], ["Al", 0.271, 0.1274, 0.7576], ["O", 0.6432, 0.8368, 0.9629], ["O", 0.133, 0.4987, 0.8858], ["Al", 0.3385, 0.3449, 0.6558], ["O", 0.3331, 0.6533, 0.6368], ["Al", 0.0063, 0.1709, 0.6528], ["Al", 0.4457, 0.8243, 0.8799], ["Al", 0.7724, 0.4656, 0.8579], ["O", 0.0093, 0.5268, 0.9652], ["O", 0.4341, 0.6562, 0.865], ["O", 0.7292, 0.7582, 0.6936], ["O", 0.0511, 0.8108, 0.9208], ["Al", 0.1484, 0.4873, 0.8041], ["Sr", 0.9757, 0.3361, 0.931], ["Al", 0.6971, 0.1251, 0.7126], ["O", 0.5249, 0.8352, 0.916], ["O", 0.3879, 0.1423, 0.867], ["O", 0.6599, 0.3038, 0.6379], ["O", 0.3189, 0.1825, 0.6374], ["Al", 0.03, 0.7907, 0.7346], ["O", 0.641, 0.2085, 0.6875], ["Al", 0.3363, 0.228, 0.8959], ["Sr", 0.1782, 0.0148, 0.6776], ["Al", 0.2458, 0.7605, 0.7722], ["O", 0.3317, 0.1331, 0.9617], ["O", 0.1681, 0.9714, 0.7354], ["O", 0.6978, 0.7316, 0.8494], ["Al", 0.6538, 0.8504, 0.6733], ["O", 0.8947, 0.0374, 0.7854], ["O", 0.8497, 0.1784, 0.6372], ["Al", 0.6772, 0.6856, 0.7299], ["O", 0.6715, 0.8324, 0.6372], ["Al", 0.5845, 0.6224, 0.8809], ["O", 0.6105, 0.1243, 0.9195], ["O", 0.4724, 0.1991, 0.7635], ["Al", 0.6951, 0.5283, 0.942], ["O", 0.541, 0.5355, 0.9621], ["O", 0.3356, 0.933, 0.7877], ["O", 0.9264, 0.8839, 0.8808], ["Al", 0.4612, 0.8209, 0.7246], ["O", 0.1622, 0.818, 0.641], ["O", 0.3419, 0.4693, 0.6883], ["Al", 0.5167, 0.1811, 0.9459], ["O", 0.8045, 0.5352, 0.8206], ["O", 0.9403, 0.6211, 0.8701], ["Al", 0.627, 0.9883, 0.9429], ["Al", 0.0277, 0.0771, 0.8857], ["O", 0.501, 0.2785, 0.9137], ["O", 0.7023, 0.1717, 0.7879], ["Al", 0.4095, 0.3885, 0.7143], ["Al", 0.0796, 0.6567, 0.6633], ["O", 0.4305, 0.2919, 0.6852], ["Sr", 0.3608, 0.3043, 0.8306], ["O", 0.0115, 0.9919, 0.9639], ["O", 0.4382, 0.5518, 0.9119], ["O", 0.5008, 0.0159, 0.9656], ["Al", 0.55, 0.1646, 0.8852], ["O", 0.8451, 0.2466, 0.7326], ["O", 0.9953, 0.4317, 0.7804], ["O", 0.8372, 0.6626, 0.9666], ["O", 0.856, 0.7752, 0.7473], ["O", 0.5524, 0.7398, 0.7432], ["Al", 0.8246, 0.3147, 0.765], ["Al", 0.6104, 0.3439, 0.673], ["Sr", 0.102, 0.3653, 0.7191], ["O", 0.3495, 0.6648, 0.9635], ["O", 0.6705, 0.7274, 0.7929], ["O", 0.8436, 0.6791, 0.639], ["O", 0.1676, 0.0963, 0.9106], ["Al", 0.5127, 0.0474, 0.7731], ["Al", 0.866, 0.8947, 0.8452], ["O", 0.1448, 0.3294, 0.8123], ["Sr", 0.2002, 0.9291, 0.8343], ["O", 0.9359, 0.8404, 0.8143]]}, "definitions": "The barrier for holes is the channel's valence edge less the insulator's, and that for electrons is the insulator's conduction edge less the channel's. By our own rule, the glass's valence edge passes over one filled level for every 20 anions, which in oxides usually puts it 0.2 to 0.7 eV under the highest, and with nitrogen can put it further. Its conduction edge passes over up to as many empty levels that are spread over fewer than ten atoms.", "run_times": ["r²SCAN and HSE06 on the channel's crystal (8 atoms): 8 s on 16 vCPUs (Intel Xeon).", "melt, quench and vibrations of the glass with PET-MAD, 6 runs (120 atoms): 1,367 to 4,129 s each on 4 vCPUs (AMD EPYC, Intel Xeon).", "r²SCAN relaxation of the glass in the DFT code, 6 runs (120 atoms): 89 to 369 s each on 16 vCPUs (AMD EPYC, Intel Xeon).", "levels of the glass in the DFT code, once with HSE06 and twice with dielectric-dependent PBE0, 6 runs (120 atoms): 145 to 418 s each on 16 vCPUs (AMD EPYC, Intel Xeon).", "melt and quench of the insulator on the channel with PET-MAD, 10 runs (295 atoms): 762 to 1,930 s each on 16 vCPUs (AMD EPYC, Intel Xeon).", "r²SCAN relaxation of the stack in the DFT code, 10 runs (391 atoms): 172 to 510 s each on 16 vCPUs (AMD EPYC, Intel Xeon)."]}